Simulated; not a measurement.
{"formula": "Mn3Fe5", "space_group": "Pmm2", "property": "orbital make-up of the electronic states", "method": {"name": "r²SCAN, with Löwdin's projections of the states", "program": "our DFT code", "known_error": "In our tests on 61 crystals, our DFT code and VASP agreed within 0.05 eV on a centre and 1 point on a share nine times in ten, but another choice of orbitals often changes a share by 10 to 60% of itself, and typically moves a centre by 0.1 eV, or by 0.3 for an early metal's d and 0.7 for a metal's p."}, "notes": ["Our DFT code projects the states on free atoms' orbitals, made orthogonal by Löwdin's method, and our own script averages over energy, so counts and shares are approximate.", "A shell's centre is the mean energy of the middle 80% of its filled states, over all its element's atoms, and its marks are the means around their 10% and 90% points. Its count includes its share of the bonds, so a formally empty shell has one too.", "Energies are from the Fermi level, and states are counted down to −12 eV. A shell may have gaps between its marks, so its centre is a mean and needn't be a level. Weight in a distant band can pull a mark far out, and the centre too.", "Densities of states are of both spins, and are converged to about 5%, except beside narrow peaks and in dips. Those at the Fermi level are averaged over about 0.1 eV, so beside a steep edge they take in its tail.", "The rest of the states lies in shells that aren't named, such as most elements' outer s, or in no orbital, as between the atoms. Most metals' empty p shells aren't projected on, so their neighbours' counts and shares take in part of that weight.", "The remaining notes are on the crystal's structure and ground state.", "r²SCAN puts the magnetic metals Cr, Fe and Co too low in energy beside many of their compounds, so one that has been made can seem unstable, most of all where that element is among its competing phases.", "r²SCAN can give a metal moments that are too large, or that the real one lacks, and can choose the wrong order.", "r²SCAN's large moments on Mn made several metals' volumes over 5% too large in our tests."], "caution": "The crystal's structure or ground state is in some doubt; see the notes after the results.", "structure": {"cell": {"a": 2.932, "b": 4.103, "c": 8.209}, "sites": [["Mn", "1a", 0, 0, 0], ["Mn", "1b", 0, 0.5, 0.2586], ["Mn", "1c", 0.5, 0, 0.2472], ["Fe", "1a", 0, 0, 0.5087], ["Fe", "1b", 0, 0.5, 0.7579], ["Fe", "1c", 0.5, 0, 0.7459], ["Fe", "1d", 0.5, 0.5, 0.5105], ["Fe", "1d", 0.5, 0.5, 0.9948]], "relaxed_in": "r²SCAN", "starting_structure": "a calculated one from the Alexandria database"}, "values": {"filled_shells": {"Mn 3d": {"electrons_per_atom": 5.7, "centre_eV": -2.74, "lower_mark_eV": -4.4, "upper_mark_eV": -0.7}, "Fe 3d": {"electrons_per_atom": 6.8, "centre_eV": -2.37, "lower_mark_eV": -4.4, "upper_mark_eV": -0.7}}, "states_at_the_fermi_level_per_eV_per_atom": 0.76, "mean_states_per_eV_per_atom_in_ranges_from_the_fermi_level": {"−1.5 to 0 eV": 1.29, "−0.3 to 0 eV": 0.94, "0 to 0.3 eV": 0.64, "0 to 1.5 eV": 0.74}, "shares_at_the_fermi_level_percent": {"Fe 3d": 58, "Mn 3d": 25, "the rest": 17}, "states_at_the_fermi_level_per_eV_per_atom_of_its_element": {"Mn 3d": 0.5, "Fe 3d": 0.71}}, "ground_state": {"method": "r²SCAN", "program": "our DFT code", "energy_above_hull_meV_per_atom": 64, "magnetic_order": "antiferromagnetic"}, "notes_on_the_results": {"notes": ["Within 1.5 eV of the Fermi level the density of states, per eV and atom and averaged over about 0.1 eV, is highest (1.64) at −1.05 eV. Within 1.5 eV of the Fermi level it is lowest (0.48) at +0.45 eV.", "The remaining notes are on the crystal's structure and ground state.", "The crystal's relaxation moved far from the starting structure."]}, "run_times": {"this_property": ["Our DFT code, r²SCAN single point with density of states (16 atoms, 324 k-points, 1,408-point k-mesh for the density of states, spin-polarised): 2.5 min on 16 vCPUs (AMD EPYC)."]}}